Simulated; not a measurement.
{"formula": "Sc2Ni4Al3", "space_group": "Cmce", "property": "core-level shift in X-ray photoemission", "of": {"line": "Ni 2p", "reference": "NiAl, in space group 221"}, "method": {"name": "r²SCAN without spin–orbit coupling, with a core electron lifted to the Fermi level on one atom in a supercell of 72 atoms, and the valence electrons relaxed (ΔSCF). Our own script subtracts the reference crystal's result", "program": "VASP 6.6.1", "known_error": "In our tests on 43 lines of metals it missed the measured shifts by 0.3 eV on average, and Pd's and Pt's in intermetallics were about 0.6 too high."}, "notes": ["The sites of Ni are numbered as the structure lists them, and a value without a site is the mean over its atoms.", "A positive shift is a higher binding energy than the reference's. The initial-state part is from the level's depth in the ground state, and the screening part is positive where the hole is screened less well than in the reference. Satellites, vibrations and surfaces are left out.", "The level's depth is from the crystal's own cell, and the screening part from two runs of the supercell with the same settings, with the hole and without. There the hole's atom is a species of its own, and the others may have softer PAW files.", "The reference was calculated at its measured structure."], "structure": {"cell": {"a": 5.24, "b": 14.736, "c": 6.68}, "sites": [["Sc", "8f", 0, 0.1019, 0.4121], ["Ni", "8e", 0.25, 0.4281, 0.25], ["Ni", "8f", 0, 0.1678, 0.0157], ["Al", "4a", 0, 0, 0], ["Al", "8e", 0.25, 0.263, 0.25]], "relaxed_in": "r²SCAN", "starting_structure": "a calculated one from the Alexandria database"}, "values": {"binding_energy_from_the_fermi_level_eV": 852.66, "binding_energy_shift_eV": -0.14, "initial_state_part_eV": -0.06, "screening_part_eV": -0.09, "binding_energy_from_the_fermi_level_by_site_eV": {"Ni1": 852.62, "Ni2": 852.7}, "binding_energy_shift_by_site_eV": {"Ni1": -0.18, "Ni2": -0.1}, "initial_state_part_by_site_eV": {"Ni1": -0.08, "Ni2": -0.04}, "screening_part_by_site_eV": {"Ni1": -0.1, "Ni2": -0.07}, "counted_from": "the Fermi level", "reference_counted_from": "the Fermi level"}, "ground_state": {"method": "r²SCAN", "program": "our DFT code", "energy_above_hull_meV_per_atom": 53, "magnetic_order": "none"}, "run_times": {"this_property": ["VASP, r²SCAN ground state with its core levels, 2 runs: 33 s (2 atoms, 8,788 k-points) and 12 min (18 atoms, 420 k-points) on 16 vCPUs.", "VASP, r²SCAN ΔSCF core-level binding energy from a ground state and a core-hole run, 3 runs: from 3.7 min (32 atoms, 4×4×4 k-mesh) to 60 min (72 atoms, 32 k-points) on 16 vCPUs, summing to 2.0 h.", "Together these used 35 vCPU-hours.", "Its runs, timed or not, include those on its reference."]}}